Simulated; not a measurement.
{"title": "The residual resistivity of NiAl (CsCl type) with Mg on sites of Al, 11.8 for each 100 of all its sites, which is 24% of its Al sites", "composition, at.%": {"Ni": 50.0, "Al": 38.2, "Mg": 11.8}, "the perfect crystal": "NiAl (CsCl type), Pm-3m (221)", "series": ["The residual resistivity of NiAl (CsCl type) with Mg on sites of Al", "The residual resistivity of NiAl (CsCl type) with defects, about 12 for each 100 of all the crystal's sites", "The residual resistivity of aluminides with Mg on sites of Al, about 12 for each 100 of all the crystal's sites"], "method": "The Kubo–Greenwood formula, summed by our own script on the levels and velocities of plane-wave PAW DFT in VASP 6.6.1, in r²SCAN, PBEsol and LDA, all on structures that PBEsol relaxed at 400 eV on 2×2×2 k-points. Each method has one self-consistent run on each cell, on 8 other inequivalent k-points, at 400 eV, with a Gaussian smearing of 0.1 eV and the PBE PAW datasets Mg, Al and Ni. These cells have no spin, since PBEsol, begun with parallel moments, had kept none over 0.15 μB by the end of its relaxation, though its iterations can lose weak ones. A periodic cell conducts perfectly by itself, so each one's conductivity, as a mean over directions, was summed with an added scattering rate η of 0.1 to 0.5 eV (a Lorentzian's half width), and fitted to 1/(ρ + aη) + cη. The result is the cells' mean ρ, and the extrapolation is our own. The atoms are at rest, so it leaves out phonons, as well as grain boundaries, surfaces, spin–orbit coupling and localisation beyond the cell.", "structures found by": "Three supercells of different shapes each had 106 Ni and 106 Al sites. In each, 25 random Al atoms were replaced by Mg. Each cell was shaken and relaxed on the learned potential PET-MAD, and PBEsol then relaxed its atoms and its cell. The disorder is frozen in, and wasn't annealed. We didn't calculate whether the crystal would hold so much, or would hold it in this form, so a real film may instead have other defects, clusters or a second phase.", "our tests": "We compared about 680 of our results with about 3 defects for each 100 sites, in PBEsol, with the dilute limit by another method and program, which they needn't match exactly. In hosts with ample carriers, about 530 defects with no spin gave a median of 0.99 times that limit, with four fifths between 0.78 and 1.22 times, and all between 0.3 and 2.5. Another 70 weak scatterers, whose limit is under 5 µΩ·cm, gave 0.8 to 2.3 times, and 34 that were run with spin 0.2 to 1.9. In semimetals and other hosts with few carriers, 46 gave 0.1 to 3.3 times. That leaves out the cases that we call unresolved and ten whose guests lay in another place, and no larger amount was compared. The functionals share these errors, so their spread is no bound on them.", "lab check": "This method narrowly passed its lab check on crystals. r²SCAN (or PBEsol, for three with moments) was off by a factor of 1.32 on average, where our limit for passing is 1.35, against the measured residual resistivities of 21 crystals with 2 to 26% of vacancies or solutes. It gave 0.6 to 1.3 times the measured value, but 3.5 times for one nitride whose perfect crystal is unstable. It put in the right order all ten pairs that differ only in amount, and whose measured values differ by over 20%. None had interstitials or exchanged atoms, and none was of NiAl, TiN, Ru, Mo, Rh or Ir.", "results": {"r²SCAN": {"the residual resistivity, in µΩ·cm": 6.4, "the same from each cell alone, µΩ·cm": [6.6, 7.0, 5.8], "the same from η of 0.2 to 0.6 eV, µΩ·cm": 7.0, "the same for the perfect crystal, which should give zero, µΩ·cm": 0.3, "states at the Fermi level, per eV and atom": 0.46, "the perfect crystal's states there": 0.38}, "PBEsol": {"the residual resistivity, in µΩ·cm": 6.0, "the same from each cell alone, µΩ·cm": [6.1, 6.4, 5.5], "the same from η of 0.2 to 0.6 eV, µΩ·cm": 6.5, "the same for the perfect crystal, which should give zero, µΩ·cm": 0.3, "states at the Fermi level, per eV and atom": 0.47, "the perfect crystal's states there": 0.39}, "LDA": {"the residual resistivity, in µΩ·cm": 5.9, "the same from each cell alone, µΩ·cm": [6.0, 6.3, 5.5], "the same from η of 0.2 to 0.6 eV, µΩ·cm": 6.4, "the same for the perfect crystal, which should give zero, µΩ·cm": 0.3, "states at the Fermi level, per eV and atom": 0.46, "the perfect crystal's states there": 0.39}}, "the methods' range, as % of their mean": 8, "the resistivity over the number of defects for each 100 of all the sites, µΩ·cm": {"r²SCAN": 0.54, "PBEsol": 0.51, "LDA": 0.5}, "the relaxed cells, in PBEsol": {"density, g/cm³": 5.84, "the perfect crystal's density, g/cm³": 6.1, "swelling over the perfect crystal with as many sites, % by volume (unsure by 0.5 points or more)": 3.7, "the largest principal strain of any cell against the perfect crystal, at equal volumes, % (unsure by up to 2 points)": 0.3, "rms move of the atoms from their sites, Å": 0.07, "shortest and typical distance from an atom of the first element to the nearest of the second, Å": {"Mg–Mg": [2.82, 2.87], "Mg–Al": [2.83, 2.87], "Mg–Ni": [2.46, 2.52], "Al–Al": [2.83, 2.87], "Al–Ni": [2.38, 2.44], "Ni–Ni": [2.64, 2.78]}}, "the first cell": {"vectors, Å": [[0.008, -11.545, 5.785], [2.902, -5.774, -11.569], [14.492, 2.877, 2.893]], "atoms, Å": [["Mg", 4.37, -12.95, -1.47], ["Mg", 4.39, -10.08, -4.33], ["Mg", 4.39, -7.24, -7.28], ["Mg", 4.36, -4.34, -4.32], ["Mg", 4.33, -4.33, -1.43], ["Mg", 4.34, -1.43, -1.42], ["Mg", 7.25, -10.08, 4.34], ["Mg", 7.26, -7.2, -4.35], ["Mg", 10.14, -13.0, -4.35], ["Mg", 7.27, -4.35, -4.32], ["Mg", 7.25, -4.36, 4.31], ["Mg", 7.29, -13.01, 1.46], ["Mg", 7.27, -1.43, 1.44], ["Mg", 10.18, -10.1, -1.44], ["Mg", 10.15, -1.47, -4.33], ["Mg", 13.04, -10.12, -4.33], ["Mg", 15.92, -10.11, -4.33], ["Mg", 13.04, -1.43, 1.48], ["Mg", 13.04, -1.45, 4.32], ["Mg", 13.04, 1.46, 1.47], ["Mg", 15.93, -10.1, -1.46], ["Mg", 15.93, -7.24, -4.37], ["Mg", 15.93, -4.37, -1.46], ["Mg", 15.92, -1.46, -4.32], ["Mg", 1.45, -4.37, -4.35], ["Al", 4.37, -10.11, -7.26], ["Al", 4.37, -15.85, -4.31], ["Al", 4.37, -12.97, -4.33], ["Al", 4.37, -10.11, -1.44], ["Al", 4.35, -10.11, 1.44], ["Al", 4.34, -10.1, 4.33], ["Al", 4.37, -7.22, -4.33], ["Al", 4.36, -7.25, -1.41], ["Al", 4.33, -7.25, 1.43], ["Al", 4.34, -7.24, 4.32], ["Al", 4.34, -4.32, -7.24], ["Al", 4.35, -4.36, 1.42], ["Al", 7.26, -10.13, -7.26], ["Al", 4.38, -12.99, 1.45], ["Al", 4.36, -1.44, 1.43], ["Al", 7.26, -15.86, -4.35], ["Al", 7.25, -12.98, -4.33], ["Al", 7.27, -12.98, -1.44], ["Al", 7.28, -10.08, -4.35], ["Al", 7.28, -10.08, -1.43], ["Al", 7.28, -10.11, 1.47], ["Al", 7.27, -7.22, -7.26], ["Al", 7.29, -7.23, -1.42], ["Al", 7.25, -7.24, 1.47], ["Al", 7.24, -7.24, 4.33], ["Al", 7.24, -4.33, -7.24], ["Al", 7.25, -4.36, -1.41], ["Al", 7.26, -4.35, 1.46], ["Al", 7.27, -1.42, -1.42], ["Al", 10.15, -7.23, -7.28], ["Al", 7.27, -10.08, 7.21], ["Al", 10.15, -12.98, -1.45], ["Al", 10.16, -10.11, -4.35], ["Al", 10.17, -10.11, 1.45], ["Al", 10.17, -10.08, 4.32], ["Al", 10.13, -7.21, -4.35], ["Al", 10.16, -7.24, -1.41], ["Al", 10.17, -7.23, 1.45], ["Al", 10.15, -7.23, 4.31], ["Al", 13.06, -13.0, -4.34], ["Al", 10.16, -4.34, -7.28], ["Al", 10.13, -4.34, -4.33], ["Al", 10.17, -4.37, -1.4], ["Al", 10.14, -4.36, 1.45], ["Al", 10.12, -4.37, 4.34], ["Al", 10.17, -1.45, -1.44], ["Al", 10.16, -1.44, 1.45], ["Al", 13.02, -7.21, -7.26], ["Al", 10.16, 1.47, 1.43], ["Al", 13.02, -13.01, -1.41], ["Al", 13.04, -10.09, -1.45], ["Al", 13.04, -10.09, 1.45], ["Al", 13.05, -10.08, 4.36], ["Al", 13.03, -7.22, -4.37], ["Al", 13.02, -7.2, -1.42], ["Al", 13.04, -7.21, 1.48], ["Al", 13.06, -7.22, 4.34], ["Al", 13.04, -7.22, 7.25], ["Al", 13.02, -4.32, -7.23], ["Al", 12.99, -4.35, -4.35], ["Al", 13.04, -4.36, -1.41], ["Al", 13.03, -4.34, 1.48], ["Al", 13.04, -4.34, 4.35], ["Al", 13.02, -1.46, -4.32], ["Al", 13.05, -1.46, -1.42], ["Al", 15.94, -4.34, -7.23], ["Al", 15.94, -13.0, -1.43], ["Al", 15.93, -10.11, 1.43], ["Al", 1.45, -12.97, 1.42], ["Al", 15.95, -7.21, -1.46], ["Al", 1.44, -10.1, -1.44], ["Al", 1.45, -10.1, 1.43], ["Al", 1.46, -10.1, 4.34], ["Al", 15.93, -4.35, -4.36], ["Al", 1.44, -7.25, -1.44], ["Al", 1.46, -7.27, 1.45], ["Al", 4.36, -13.01, -7.23], ["Al", 1.44, -4.33, -1.45], ["Al", 1.45, -4.35, 1.44], ["Al", 1.45, -1.41, -1.44], ["Al", 4.38, -7.18, -10.11], ["Ni", 0.13, -5.83, 2.84], ["Ni", 2.96, -17.26, -5.73], ["Ni", 2.99, -14.5, -5.78], ["Ni", 2.93, -14.46, -2.93], ["Ni", 3.01, -11.54, -5.8], ["Ni", 2.86, -11.49, -2.86], ["Ni", 2.87, -11.5, 0.03], ["Ni", 2.86, -11.5, 2.85], ["Ni", 2.96, -8.62, -8.74], ["Ni", 2.93, -8.67, -5.81], ["Ni", 2.9, -8.68, -2.81], ["Ni", 2.9, -8.69, 0.0], ["Ni", 2.9, -8.68, 2.88], ["Ni", 2.9, -5.77, -8.75], ["Ni", 2.96, -5.84, -5.85], ["Ni", 2.9, -5.89, -2.79], ["Ni", 2.86, -5.84, 0.04], ["Ni", 2.91, -5.81, 2.87], ["Ni", 2.9, -2.79, -5.79], ["Ni", 2.81, -2.79, -2.89], ["Ni", 2.83, -2.89, 0.08], ["Ni", 2.87, 0.06, 0.05], ["Ni", 5.8, -14.43, -5.78], ["Ni", 5.85, -14.45, -2.93], ["Ni", 5.85, -11.58, -5.83], ["Ni", 5.91, -11.52, -2.88], ["Ni", 5.83, -11.47, 0.01], ["Ni", 5.77, -11.5, 2.85], ["Ni", 5.86, -8.71, -8.74], ["Ni", 5.87, -8.7, -5.86], ["Ni", 5.84, -8.66, -2.8], ["Ni", 5.82, -8.67, 0.02], ["Ni", 5.75, -8.64, 2.84], ["Ni", 5.71, -8.65, 5.78], ["Ni", 5.86, -5.72, -8.73], ["Ni", 5.81, -5.77, -5.89], ["Ni", 5.81, -5.87, -2.77], ["Ni", 5.84, -5.84, 0.05], ["Ni", 5.74, -5.84, 2.83], ["Ni", 5.81, -2.89, -5.86], ["Ni", 5.86, -2.85, -2.81], ["Ni", 5.84, -2.93, 0.05], ["Ni", 5.73, -2.91, 2.86], ["Ni", 5.76, 0.06, 0.05], ["Ni", 8.67, -14.47, -2.87], ["Ni", 8.62, -11.57, -5.8], ["Ni", 8.64, -11.53, -2.89], ["Ni", 8.68, -11.5, -0.03], ["Ni", 8.77, -11.5, 2.95], ["Ni", 8.71, -8.66, -5.81], ["Ni", 8.72, -8.65, -2.89], ["Ni", 8.69, -8.63, 0.06], ["Ni", 8.75, -8.63, 2.85], ["Ni", 8.79, -8.65, 5.78], ["Ni", 8.67, -5.73, -8.67], ["Ni", 8.79, -5.77, -5.89], ["Ni", 8.79, -5.79, -2.79], ["Ni", 8.71, -5.8, 0.03], ["Ni", 8.74, -5.84, 2.84], ["Ni", 8.75, -2.95, -5.92], ["Ni", 8.76, -2.95, -2.74], ["Ni", 8.75, -2.94, 0.0], ["Ni", 8.76, -2.9, 2.87], ["Ni", 8.79, 0.02, -0.01], ["Ni", 11.63, -14.46, -2.87], ["Ni", 11.63, -11.61, -5.83], ["Ni", 11.63, -11.61, -2.85], ["Ni", 11.67, -11.55, 0.02], ["Ni", 11.64, -11.51, 2.93], ["Ni", 11.57, -8.59, -5.81], ["Ni", 11.59, -8.56, -2.9], ["Ni", 11.64, -8.62, 0.06], ["Ni", 11.62, -8.65, 2.89], ["Ni", 11.58, -8.61, 5.74], ["Ni", 11.63, -5.72, -8.67], ["Ni", 11.56, -5.77, -5.81], ["Ni", 11.58, -5.79, -2.88], ["Ni", 11.6, -5.79, 0.04], ["Ni", 11.6, -5.79, 2.9], ["Ni", 11.59, -5.86, 5.7], ["Ni", 11.6, -2.94, -5.82], ["Ni", 11.61, -2.96, -2.83], ["Ni", 11.56, -2.94, 0.0], ["Ni", 11.51, -2.98, 2.89], ["Ni", 11.54, 0.01, -0.07], ["Ni", 11.47, 0.06, 2.94], ["Ni", 14.46, -14.4, -2.83], ["Ni", 14.44, -11.68, -2.83], ["Ni", 14.41, -11.56, 0.01], ["Ni", 14.41, -11.47, 2.89], ["Ni", 14.38, -8.67, -5.89], ["Ni", 14.38, -8.56, -2.81], ["Ni", 14.45, -8.61, 0.04], ["Ni", 14.48, -8.65, 2.89], ["Ni", 14.53, -8.61, 5.76], ["Ni", 14.39, -5.71, -5.8], ["Ni", 14.38, -5.79, -2.91], ["Ni", 14.45, -5.82, 0.05], ["Ni", 14.49, -5.8, 2.9], ["Ni", 14.53, -5.83, 5.76], ["Ni", 14.43, -2.94, -5.81], ["Ni", 14.35, -2.97, -2.93], ["Ni", 14.45, -2.95, 0.06], ["Ni", 14.57, -2.99, 2.9], ["Ni", 14.53, 0.05, -0.04], ["Ni", 14.62, 0.05, 2.95]]}, "run_times": ["relaxations with the learned potential PET-MAD, and not DFT, 4 runs (212 atoms): 15 to 36 s each on 4 vCPUs (AMD EPYC, Intel Xeon).", "PBEsol test for moments, in VASP, 4 runs (212 atoms): 1,466 to 1,815 s each on 32 vCPUs (AMD EPYC, Intel Xeon).", "PBEsol relaxation, in VASP, 4 runs (212 atoms): 449 to 1,531 s each on 32 vCPUs (AMD EPYC, Intel Xeon).", "r²SCAN single point with optical matrix elements, in VASP, 6 runs (212 atoms): 2,925 to 4,125 s each on 32 vCPUs (AMD EPYC, Intel Xeon).", "PBEsol single point with optical matrix elements, in VASP, 6 runs (212 atoms): 1,394 to 2,526 s each on 32 vCPUs (AMD EPYC).", "LDA single point with optical matrix elements, in VASP, 6 runs (212 atoms): 1,559 to 3,003 s each on 32 vCPUs (AMD EPYC, Intel Xeon)."]}